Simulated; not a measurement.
{"formula": "InAl2P3", "space_group": "Cc", "property": "point defect", "of": {"defect": "interstitial H"}, "method": {"name": "r²SCAN supercell at one k-point, searched from several starting structures in PBEsol, corrected for its size, and set against HSE06's band edges", "program": "VASP 6.6.1, with our DFT code for the band edges and the permittivity, and pydefect 0.10.1 for the correction", "known_error": "Hydrogen's levels were 0.07 eV from measured ones on average in eight semiconductors; formation energies were 0.5 eV off for Schottky and Frenkel pairs, nearly all in halides, and a like calculation of neutral oxygen vacancies was 0.8 eV off."}, "notes": ["Charges from +1 to −1 were calculated, in a supercell of 48 atoms whose images lie 10.5 Å apart. There, at one mean-value k-point, away from Γ, VASP relaxed ten defect structures with PBEsol, and then, with r²SCAN, the best at each charge that the defect held. A relaxation stops, often at its first step in the second functional, once it is predicted to gain under 4 meV more in the first or 8 meV in the second, and that gain is counted. One that runs out of steps may have up to 50 meV left. The size correction (after Kumagai and Oba) uses a static permittivity of 10.4 to 10.5 by axis.", "H₂ is taken as no richer than at 1000 K and 1 bar, and all else is at 0 K.", "Only its likeliest places were calculated, so a lower one may have been missed. Only the nearest neighbours are listed, so longer bonds may be left out.", "The remaining notes are on the crystal's structure and ground state.", "The gap in r²SCAN is typically 20 to 30% too narrow, by our tests."], "caution": "Some of these results are doubtful; see the notes after them.", "values": {"host_band_gap_eV": 2.32, "stable_charges": [1, -1], "transition_levels": [{"charges": "+1/-1", "above_valence_band_eV": 1.38, "below_conduction_band_eV": 0.94}], "formation_energy_with_fermi_level_at_valence_band_top_eV": {"+1": 0.72, "-1": 3.47}, "formation_energy_with_fermi_level_in_mid_gap_eV": 1.88, "growth_for_these_energies": {"favours_the_defect": "most", "chemical_potentials_from_elements_at_0_K_eV": {"H": -0.71}, "in_equilibrium_with": ["H₂ gas at 1000 K and 1 bar"]}}, "structure": {"cell": {"a": 6.87, "b": 11.917, "c": 6.865, "beta": 109.34}, "sites": [["In", "4a", 0, 0.0863, 0], ["Al", "4a", 0.0002, 0.4172, 1], ["Al", "4a", 0.0007, 0.2535, 0.5006], ["P", "4a", 0.1067, 0.4179, 0.3672], ["P", "4a", 0.1331, 0.2609, 0.869], ["P", "4a", 0.137, 0.093, 0.3906]], "relaxed_in": "r²SCAN", "starting_structure": "a calculated one from the Alexandria database"}, "ground_state": {"method": "r²SCAN", "program": "our DFT code", "energy_above_hull_meV_per_atom": 3, "magnetic_order": "none"}, "notes_on_the_results": {"notes": ["Aligned by the mean electrostatic potential, HSE06's valence-band top lies 0.29 eV below r²SCAN's, and its conduction-band bottom 0.06 eV above r²SCAN's, whose gap is 1.96 eV with the supercell's settings. Unless it is said below, a deep level stays put while those edges move, so its depth changes by that edge's shift.", "The level (+1/−1) takes more than one electron at once (negative U), and there the charge 0 lies 0.49 eV higher with its electron self-trapped (and its self-interaction taken out).", "At a charge of +1, it has 1 P at 1.40 Å. At a charge of −1, it has 2 Al at 1.80 to 2.05 Å.", "The following capture's numbers are only for information, and aren't settled, since one of its two states is never stable. At a charge of 0 the defect can capture a hole from the valence-band top, which frees 1.87 eV. The atoms then move, by 5.5 amu^½ Å in mass-weighted distance, and give 0.50 eV to phonons, so the emission peaks at 1.37 eV. Of that relaxation, 0.04 eV is the correction for the cell's size, mostly for the ions' polarisation beyond it. The motion and its forces are only those within the cell. By the forces that set off that motion, the phonons' mean energy is 33 meV, and so the Huang–Rhys factor is 15. That makes the band 0.30 eV wide at half its height in the cold, and 0.40 eV at 300 K. The two states' parabolas cross 0.93 eV up, which is the classical barrier to capture without light. Any error in HSE06's gap passes into these energies. This capture is at the level (+1/0), 1.87 eV above the valence-band top and 0.45 eV below the conduction-band bottom. That isn't among the levels above, since the state at a charge of 0 misses being stable by 0.49 eV where it comes nearest. In that state the electron traps itself. 42% of its orbital is on one In, with 23% in all on three P nearby. The In's 3 bonds to P, of 2.49 Å, lengthen by between 0.02 and 0.06 Å. The In moves 0.52 Å relative to those neighbours.", "With the Fermi level at the valence-band top, the formation energy is 2.59 eV at a charge of 0. By these runs that charge is never stable."]}, "run_times": {"this_property": ["Our DFT code, r²SCAN single point (12 atoms, 36 k-points): 9 s on 4 vCPUs (Intel Xeon 6975P-C).", "Our DFT code, HSE06 single point (12 atoms, 36 k-points): 42 s on 16 vCPUs (AMD EPYC).", "Our DFT code, r²SCAN single point with band energies (12 atoms, 80 k-points, bands at 4 k-points): 13 s on 4 vCPUs (Intel Xeon Platinum 8375C).", "Our DFT code, r²SCAN DFPT Γ-point phonons, permittivity and Born charges with their ground state (12 atoms, 4×4×4 k-mesh, 6×6×6 k-mesh for the density and further k-points of its own for the field's response): 7 s on one H100 GPU.", "pydefect, finite-size charge corrections, 16 runs: 2 s each on 4 vCPUs, summing to 32 s.", "Its runs, timed or not, include those on the perfect crystal, and any on an element, but not those behind its hull of competing phases."]}}